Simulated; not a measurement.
{"formula": "ScAu5Zn6", "space_group": "Immm", "property": "optical response and colour of a metal", "method": {"name": "r²SCAN", "program": "dft", "known_error": "In our tests on 21 metals, its reflectance near 633 nm missed the measured one by 4 percentage points in the median, but by 19 to 28 in copper, TiN and AuAl₂, and in an earlier test by 38 in VN."}, "notes": ["The spectrum is that of independent particles, without local fields or spin–orbit coupling. The free electrons' damping isn't calculated, but taken as 0.1 eV. The transitions between bands are smeared by 0.1 eV, and their lifetimes, which would smooth peaks and dips, are left out.", "A reflectance is a flat surface's at normal incidence, and the colour is that of its mirror reflection in daylight. They and ε are means over polarisations. The film is free-standing and has that mean ε, and the sunlight is AM1.5G. The sphere is far smaller than the wavelength, and a value for a range is a mean over photon energy.", "r²SCAN puts the filled d bands of Au too high, so any transitions from them begin too low, in a true metal by some tenths of an eV.", "The lowest plasmon is taken as the first energy at which ε₁ rises through zero with an ε₂ under 2, or under 5 if that zero is sharp. The strongest peak of energy loss can lie far higher. Over 8 eV ε₁ often grazes zero, so the plasmon can be many eV wide, and another zero could have counted. Its energy hasn't been tested against measurement."], "structure": {"cell": {"a": 4.308, "b": 7.252, "c": 12.363}, "sites": [["Sc", "2a", 0, 0, 0], ["Au", "2d", 0.5, 0, 0.5], ["Au", "4i", 0, 0, 0.3105], ["Au", "4j", 0.5, 0, 0.1478], ["Zn", "4h", 0, 0.2191, 0.5], ["Zn", "8l", 0, 0.2772, 0.1707]], "relaxed_in": "r²SCAN", "starting_structure": "a calculated one from the Alexandria database"}, "values": {"unscreened_plasma_energy_of_free_electrons_eV": 4.71, "least_unscreened_plasma_energy_over_polarisations_eV": 4.19, "polarisation_of_plasmon_and_onset": "along a", "lowest_plasmon_eV": 11.67, "interband_onset_eV": null, "reflectance_percent": {"450 nm": 69, "550 nm": 73, "633 nm": 70, "650 nm": 70}, "permittivity_at_633_nm": {"ε1": -15, "ε2": 31}, "interband_ε2": {"0.5 eV": 107, "0.75 eV": 69, "1 eV": 46, "1.25 eV": 46, "1.5 eV": 44, "2 eV": 30, "3 eV": 11, "5 eV": 4.8}, "plasmonic_quality_−ε1/ε2_at_633_nm": 0.48, "colour_CIELAB": {"L*": 88, "a*": -2, "b*": 3, "C*": 3}, "sunlight_absorbed_by_an_opaque_piece_percent": 29, "daylight_through_a_10_nm_film_percent": 15, "width_of_hyperbolic_range_eV": 0.0, "absorption_of_a_small_sphere_in_water_um2_per_um3": {"400 to 700 nm": 12, "700 to 1350 nm": 3.1}, "mean_interband_ε2_from_800_to_2500_nm": 57}, "ground_state": {"method": "r²SCAN", "program": "dft", "energy_above_hull_meV_per_atom": 66, "magnetic_order": "none"}, "notes_on_the_results": {"notes": ["The free electrons' plasma energy is 4.71 eV (5.3 along a, 4.2 along b and 4.6 along c). The plasmon is given for light polarised along a, where the crystal conducts best. With the transitions between bands, the lowest plasmon lies at 11.67 eV, where that polarisation's ε₁ rises through zero and ε₂, with the free electrons' part, is 1.6.", "For light polarised along a, the ε₂ of the transitions between bands is already over 1 at 0.3 eV, the lowest energy that is looked at, so no onset is given. A clear window, in which it stays under 1 just above the plasmon, is looked for only where the plasmon lies under 5 eV.", "At 633 nm, depending on the polarisation, it reflects 72% along a, 71% along b and 69% along c, a contrast of 3 points.", "The absorption of a small sphere of it in water has no strong, clear peak between 0.5 and 5 eV, but rises to 109 μm² per μm³ by 5 eV. The sphere's plasmon needs ε₁ near −3.5 and a small ε₂.", "From 1.07 eV to 1.42 eV, ε₁ is negative for one polarisation and positive for another, and that is the widest of several such stretches. But to count as hyperbolic it has to be larger in size than ε₂ in both, and no such range is 0.05 eV wide. Within that stretch it comes nearest at 1.16 eV, where ε is −4.9 + 43i along a, 4.9 + 48i along b and −18 + 47i along c."]}, "run_times": {"this_property": ["r²SCAN single point with independent-particle optics (12 atoms, 300 k-points, 150-point k-mesh for the optics, 154 bands, k·p interpolation between the k-points): 4.4 min on 4 vCPUs (Intel Xeon)."]}}